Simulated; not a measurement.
{"formula": "Nb2NiRuSn2", "space_group": "I-42d", "property": "point defect", "of": {"defect": "As on Sn's site"}, "method": {"name": "r²SCAN supercell at one k-point, searched from several starting structures in PBEsol, corrected for its size, and set against HSE06's band edges", "program": "VASP 6.6.1, with our DFT code for the band edges and the permittivity, and pydefect 0.10.1 for the correction"}, "notes": ["Charges from +1 to −1 were calculated, in a supercell of 60 atoms whose images lie 11.4 Å apart. There, at one mean-value k-point, away from Γ, VASP relaxed ten defect structures with PBEsol, and then, with r²SCAN, the best at each charge that the defect held. A relaxation stops, often at its first step in the second functional, once it is predicted to gain under 4 meV more in the first or 8 meV in the second, and that gain is counted. One that runs out of steps may have up to 50 meV left. The size correction (after Kumagai and Oba) uses a static permittivity of 35 to 36 by axis.", "Only the nearest neighbours are listed, so longer bonds may be left out.", "The remaining notes are on the crystal's structure and ground state.", "In an intermetallic compound, boride, carbide or silicide of a transition metal, the gap in r²SCAN can be too wide as well as too narrow."], "structure": {"cell": {"a": 6.085, "c": 12.134}, "sites": [["Nb", "8d", 0.2532, 0.25, 0.125], ["Ni", "4a", 0, 0, 0], ["Ru", "4b", 0, 0, 0.5], ["Sn", "8d", 0.7626, 0.25, 0.125]], "relaxed_in": "r²SCAN", "starting_structure": "a calculated one from the Open Quantum Materials Database"}, "values": {"host_band_gap_eV": 0.57, "stable_charges": [1, 0], "further_charges_may_be_stable": true, "transition_levels": [{"charges": "+1/0", "above_valence_band_eV": 0.56, "below_conduction_band_eV": 0.01, "kind": "shallow donor"}], "formation_energy_with_fermi_level_at_valence_band_top_eV": {"+1": -0.05, "0": 0.51}, "formation_energy_with_fermi_level_in_mid_gap_eV": 0.23, "growth_for_these_energies": {"favours_the_defect": "most", "chemical_potentials_from_elements_at_0_K_eV": {"As": -1.1, "Sn": -0.24}, "in_equilibrium_with": ["solid Nb₂Ru₃Sn₂ from OQMD", "solid NbAs from the Materials Project", "solid NbNi₃ from the Materials Project", "solid Ni₆Sn₅ from our own calculations"]}}, "ground_state": {"method": "r²SCAN", "program": "our DFT code", "energy_above_hull_meV_per_atom": 0, "magnetic_order": "none"}, "notes_on_the_results": {"notes": ["Aligned by the mean electrostatic potential, HSE06's valence-band top lies 0.32 eV below r²SCAN's, and its conduction-band bottom 0.10 eV below r²SCAN's, whose gap is 0.34 eV with the supercell's settings. These values leave out spin–orbit coupling, which hardly changes the ground state's gap. Unless it is said below, a deep level stays put while those edges move, so its depth changes by that edge's shift.", "The level (+1/0) is shallow: no deeper state of its electron was found by a search that began in PBEsol, and a hydrogen-like model with a calculated band mass of 0.73 free-electron masses binds it by under 0.01 eV.", "At a charge of +1, it has 2 Ni at 2.50 Å, 2 Ru at 2.57 Å and 6 Nb at 2.95 to 3.08 Å, where Sn had 2 Ni at 2.59 Å, 2 Ru at 2.68 Å and 6 Nb at 2.99 to 3.10 Å.", "This method can miss carriers that trap themselves on low-spin Co in its oxides, so it may miss one on Ni and Ru here, and a shallow level may in truth be deep. At a charge of −1 the extra electrons spread widely from each of the search's usual starting structures that settled in PBEsol, whose conduction band lies too low. So four distorted starting structures were relaxed again at a k-point where that band lies 0.37 eV higher. None gave a settled structure with those electrons localised in the gap. A DX centre isn't ruled out.", "With the Fermi level less than 0.05 eV above the valence-band top its energy is below zero, so it would form until it had pushed the Fermi level back."], "on_the_method": {"known_error": "Twenty donors' levels were 0.15 eV from measured ones on average, but the seven deeper than 0.1 eV were 0.4 off and the worst 1.4; formation energies were 0.5 eV off for Schottky and Frenkel pairs, nearly all in halides, and a like calculation of neutral oxygen vacancies was 0.8 eV off."}}, "run_times": {"this_property": ["Our DFT code, r²SCAN single point (12 atoms, 75 k-points): 10 s on 4 vCPUs (AMD EPYC).", "Our DFT code, HSE06 single point with band energies (12 atoms, 75 k-points, bands at 5 k-points): 2.4 min on 16 vCPUs (AMD EPYC).", "Our DFT code, r²SCAN single point with band energies (12 atoms, 75 k-points, bands at 4 k-points): 8 s on 4 vCPUs (AMD EPYC).", "Our DFT code, r²SCAN DFPT Γ-point phonons, permittivity and Born charges with their ground state (12 atoms, 200 k-points, further k-points of its own for the field's response): 2.6 min on 16 vCPUs (AMD EPYC).", "pydefect, finite-size charge corrections, 9 runs: 2 s each on 4 vCPUs (AMD EPYC), summing to 18 s.", "Its runs, timed or not, include those on the perfect crystal, and any on an element, but not those behind its hull of competing phases."]}}